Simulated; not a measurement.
{"material": "Pt(001) on Y₂Si₂O₇(110) (thortveitite structure)", "family": "metal films on oxides and halides", "design": {"metal": "Pt(001)", "substrate": "Y2Si2O7(110)"}, "interface": "Pt(001) on Y₂Si₂O₇(110) (thortveitite structure)", "metal_structure": "fcc", "model": "A clean film on a clean face, at 0 K. It is strained to a common cell with at least six of its atoms to a layer, and never to a smaller one or a multiple of that, even where the two lattices match, so it usually meets the face at many different sites. The work of adhesion is the work to part them, or twice the metal's surface energy if that is less. The contact angle follows from it by the Young–Dupré equation.", "method": "r²SCAN+rVV10 with PAW at 450 eV, in the DFT code. The learned potential PET-MAD searched for the face's reconstruction and the film's placing, and DFT relaxed the lowest that it found, with the ceramic's lower half held and the film's outer layers rigid. There is no dipole correction. Each material's crystal and surface energy, and an insulator's band edges, were calculated once beforehand, and aren't among this design's timed runs.", "check_against_measurements": {"summary": "The work of adhesion was compared with published wetting, mostly read at second hand (Harding 1970, Ogino 1973, Li 1992, Gladkikh 2015, and others). Nearly all is of liquid drops, whose works were divided by 0.78, the median ratio of the liquids' measured tensions to the calculated surface energies. On 46 pairs, changes were 0.73 J/m² off, against 0.84 for predicting none, but changes of substrate alone were no better than predicting none, and Fe, Co and Ni on silica came out about 1 J/m² too low. So the least change is supported only for a change of metal. A single contact angle, fitted to all pairs, does better, at 0.60. Pairs that reacted in the laboratory were left out, though some are allowed here, such as Ti on MgO. The angle was not scored, and the height and the barrier are unchecked. Three pairs that were found later, on Y₂O₃ and BaTiO₃, were missed by 0.4 to 0.6 J/m², and leave those figures nearly as they are. Only 16 of the listed crystals were compared, so the rest are unchecked, as are films of Sb, Bi and compounds.", "properties": {"work of adhesion": {"bar": "missed, with an error in a change of 0.73 J/m² where at most 0.45 was allowed, and 73% of signs right where 80% were needed", "least_change_taken_as_resolved": "0.8 J/m²"}}, "failed": {"a work of adhesion's change between two substrates": "an error in a change of 0.68 J/m², against a bar of 0.45 and 0.60 for predicting no change"}}, "work_of_adhesion_J_per_m2": 1.17, "work_to_part_J_per_m2": 1.17, "work_to_part_before_sides_relax_J_per_m2": 1.39, "work_to_part_by_PET_MAD_J_per_m2": 0.77, "given_back_as_sides_relax_J_per_m2": {"film": 0.09, "ceramic": 0.14}, "contact_angle_degrees": 122, "metal_surface_energy_J_per_m2": 2.5, "ceramic_surface_energy_mean_of_both_faces_J_per_m2": 1.31, "first_layer_above_highest_ceramic_atom_angstrom": 2.06, "first_layer_to_nearest_ceramic_atom": {"Pt–O": {"least_angstrom": 2.12, "mean_angstrom": 2.64, "film_atoms": 10, "film_atoms_near_the_least": 5, "near_means_within_angstrom": 0.35}, "Pt–Y": {"least_angstrom": 2.94, "mean_angstrom": 3.18, "film_atoms": 10, "film_atoms_near_the_least": 7, "near_means_within_angstrom": 0.35}, "Pt–Si": {"least_angstrom": 3.25, "mean_angstrom": 3.66, "film_atoms": 10, "film_atoms_near_the_least": 6, "near_means_within_angstrom": 0.35}}, "in_the_top_angstrom_of_a_cell_of_the_bare_face": "2 O, 1 Y and 1 Si", "area_angstrom2": 79.3, "film_principal_strains": [0.0373, -0.0078], "angle_as_laid_between_film_shortest_in_plane_bond_and_face_shortest_repeat_degrees": 0.0, "k_mesh": [3, 3, 1], "electron_barrier_with_HSE06_edges_eV": 3.21, "ceramic_HSE06_gap_on_its_mesh_eV": 6.62, "barrier_range_over_the_middle_atoms_eV": 0.49, "barrier_definition": "The bulk's HSE06 conduction edge, lined up on the electrostatic potential at the slab's middle atoms, less the slab's r²SCAN+rVV10 Fermi level. The range is the span of those atoms' line-ups. That span is between single sites of a thin, relaxed slab, and isn't the mean's error. In 173 test designs the innermost atoms alone moved the mean by at most about 0.25 eV.", "bulk_HSE06_and_r2SCAN_edges_seconds_on_16_CPUs": 20, "crystals": ["Y₂Si₂O₇ is indexed in C2/m, with a = 6.875 Å, b = 8.963 Å, c = 4.717 Å, β = 101.7°, as DFT relaxed it. It started from the Crystallography Open Database's entry 2013549, which PET-MAD relaxed first."], "structure_relaxed_by_PET_MAD": {"cell_angstrom": [[-5.416, 5.605, 0.0], [-8.735, -5.605, 0.0], [0.0, 0.0, 28.582]], "elements": ["O", "O", "O", "O", "O", "O", "Y", "Y", "Y", "Si", "Si", "Si", "O", "O", "O", "O", "O", "O", "O", "O", "O", "Si", "Si", "Si", "Y", "Y", "Y", "O", "O", "O", "O", "O", "O", "O", "O", "O", "O", "O", "O", "Y", "Y", "Y", "Si", "Si", "Si", "O", "O", "O", "O", "O", "O", "O", "O", "O", "Si", "Si", "Si", "Y", "Y", "Y", "O", "O", "O", "O", "O", "O", "Pt", "Pt", "Pt", "Pt", "Pt", "Pt", "Pt", "Pt", "Pt", "Pt", "Pt", "Pt", "Pt", "Pt", "Pt", "Pt", "Pt", "Pt", "Pt", "Pt", "Pt", "Pt", "Pt", "Pt", "Pt", "Pt", "Pt", "Pt", "Pt", "Pt", "Pt", "Pt", "Pt", "Pt", "Pt", "Pt", "Pt", "Pt", "Pt", "Pt"], "positions_angstrom": [[-7.64, 3.027, 5.726], [-11.657, -2.577, 5.726], [-6.94, -2.577, 5.726], [-4.449, 0.73, 5.5], [-8.467, -4.874, 5.5], [-9.166, 0.73, 5.5], [-1.251, -0.68, 6.073], [-10.685, -0.68, 6.073], [-5.968, -0.68, 6.073], [-8.317, 1.747, 6.428], [-3.6, 1.747, 6.428], [-7.618, -3.858, 6.428], [-7.196, 0.748, 7.148], [-2.479, 0.748, 7.148], [-11.913, 0.748, 7.148], [-9.236, 2.3, 7.691], [-4.519, 2.3, 7.691], [-8.536, -3.304, 7.691], [-6.013, 4.511, 8.093], [-10.031, -1.093, 8.093], [-5.314, -1.093, 8.093], [-5.144, 3.315, 8.805], [-9.162, -2.289, 8.805], [-4.444, -2.289, 8.805], [-6.802, 0.303, 9.303], [-2.085, 0.303, 9.303], [-11.519, 0.303, 9.303], [-3.272, -1.587, 9.692], [-3.972, 4.018, 9.692], [-7.989, -1.587, 9.692], [-6.093, 2.366, 9.723], [-10.11, -3.239, 9.723], [-5.394, -3.239, 9.723], [-8.222, 1.014, 10.909], [-3.495, 1.016, 10.809], [-7.544, -4.589, 10.93], [-6.356, 4.999, 11.082], [-10.4, -0.576, 11.081], [-5.682, -0.561, 11.076], [-7.544, 3.117, 11.379], [-11.586, -2.507, 11.411], [-6.853, -2.496, 11.364], [-9.144, 0.077, 11.878], [-4.438, 0.161, 11.822], [-13.862, 0.07, 11.911], [-3.592, -0.972, 12.639], [-12.962, -1.071, 12.662], [-8.298, -1.106, 12.616], [-4.972, 1.442, 12.726], [-9.074, -4.542, 13.051], [-9.69, 1.171, 12.984], [-7.075, 2.759, 13.557], [-11.012, -2.875, 13.572], [-6.441, -3.024, 13.479], [-5.903, 1.726, 14.055], [-9.951, -3.909, 14.27], [-10.691, 1.678, 14.163], [-2.934, -1.459, 14.715], [-12.268, -1.489, 14.775], [-7.496, -1.457, 14.688], [-9.937, 2.716, 15.152], [-4.989, 2.546, 15.109], [-9.015, -2.989, 15.216], [-6.372, 0.318, 14.605], [-1.945, 0.469, 15.044], [-11.209, 0.395, 14.988], [-16.243, 5.642, 17.124], [-13.624, 2.836, 17.215], [-13.724, 0.062, 17.31], [-16.548, 2.9, 17.345], [-16.604, 0.132, 17.18], [-16.702, -2.751, 17.365], [-19.429, 2.934, 17.153], [-19.422, 0.089, 17.263], [-10.816, 2.99, 17.11], [-13.511, 5.686, 17.33], [-9.5, 1.505, 19.184], [-12.155, 4.162, 19.107], [-12.274, 1.459, 19.15], [-15.043, 4.322, 19.158], [-15.119, 1.475, 19.209], [-15.206, -1.348, 19.166], [-17.844, 4.286, 19.201], [-17.961, 1.478, 19.176], [-18.046, -1.27, 19.163], [-20.771, 1.435, 19.218], [-16.354, 5.673, 21.119], [-13.646, 2.871, 21.119], [-13.768, 0.068, 21.119], [-16.476, 2.871, 21.119], [-16.598, 0.068, 21.119], [-16.72, -2.734, 21.119], [-19.306, 2.871, 21.119], [-19.428, 0.068, 21.119], [-10.816, 2.871, 21.119], [-13.524, 5.673, 21.119], [-9.462, 1.47, 23.082], [-12.17, 4.272, 23.082], [-12.292, 1.47, 23.082], [-15.0, 4.272, 23.082], [-15.122, 1.47, 23.082], [-15.244, -1.333, 23.082], [-17.83, 4.272, 23.082], [-17.952, 1.47, 23.082], [-18.074, -1.333, 23.082], [-20.782, 1.47, 23.082]]}, "structure_relaxed_by_DFT": {"cell_angstrom": [[-5.416, 5.605, 0.0], [-8.735, -5.605, 0.0], [0.0, 0.0, 28.582]], "elements": ["O", "O", "O", "O", "O", "O", "Y", "Y", "Y", "Si", "Si", "Si", "O", "O", "O", "O", "O", "O", "O", "O", "O", "Si", "Si", "Si", "Y", "Y", "Y", "O", "O", "O", "O", "O", "O", "O", "O", "O", "O", "O", "O", "Y", "Y", "Y", "Si", "Si", "Si", "O", "O", "O", "O", "O", "O", "O", "O", "O", "Si", "Si", "Si", "Y", "Y", "Y", "O", "O", "O", "O", "O", "O", "Pt", "Pt", "Pt", "Pt", "Pt", "Pt", "Pt", "Pt", "Pt", "Pt", "Pt", "Pt", "Pt", "Pt", "Pt", "Pt", "Pt", "Pt", "Pt", "Pt", "Pt", "Pt", "Pt", "Pt", "Pt", "Pt", "Pt", "Pt", "Pt", "Pt", "Pt", "Pt", "Pt", "Pt", "Pt", "Pt", "Pt", "Pt", "Pt", "Pt"], "positions_angstrom": [[-7.64, 3.027, 5.726], [-11.657, -2.577, 5.726], [-6.94, -2.577, 5.726], [-4.449, 0.73, 5.5], [-8.467, -4.874, 5.5], [-9.166, 0.73, 5.5], [-1.251, -0.68, 6.073], [-10.685, -0.68, 6.073], [-5.968, -0.68, 6.073], [-8.317, 1.747, 6.428], [-3.6, 1.747, 6.428], [-7.618, -3.858, 6.428], [-7.196, 0.748, 7.148], [-2.479, 0.748, 7.148], [-11.913, 0.748, 7.148], [-9.236, 2.3, 7.691], [-4.519, 2.3, 7.691], [-8.536, -3.304, 7.691], [-6.013, 4.511, 8.093], [-10.031, -1.093, 8.093], [-5.314, -1.093, 8.093], [-5.144, 3.315, 8.805], [-9.162, -2.289, 8.805], [-4.444, -2.289, 8.805], [-6.802, 0.303, 9.303], [-2.085, 0.303, 9.303], [-11.519, 0.303, 9.303], [-3.272, -1.587, 9.692], [-3.972, 4.018, 9.692], [-7.989, -1.587, 9.692], [-6.093, 2.366, 9.723], [-10.11, -3.239, 9.723], [-5.394, -3.239, 9.723], [-8.229, 1.015, 10.866], [-3.495, 1.02, 10.799], [-7.547, -4.588, 10.895], [-6.362, 4.994, 11.07], [-10.403, -0.576, 11.083], [-5.685, -0.564, 11.07], [-7.546, 3.104, 11.363], [-11.591, -2.505, 11.4], [-6.859, -2.498, 11.349], [-9.151, 0.106, 11.857], [-4.439, 0.163, 11.807], [-13.871, 0.083, 11.881], [-3.592, -0.972, 12.621], [-12.977, -1.049, 12.649], [-8.29, -1.048, 12.626], [-4.98, 1.448, 12.704], [-9.09, -4.482, 12.975], [-9.699, 1.262, 12.906], [-7.139, 2.667, 13.538], [-11.053, -2.878, 13.566], [-6.494, -3.044, 13.462], [-5.902, 1.717, 14.037], [-9.96, -3.901, 14.224], [-10.697, 1.7, 14.115], [-2.93, -1.473, 14.674], [-12.268, -1.461, 14.748], [-7.476, -1.442, 14.671], [-9.992, 2.772, 15.108], [-5.054, 2.645, 15.055], [-9.007, -2.978, 15.154], [-6.249, 0.29, 14.646], [-1.923, 0.448, 14.981], [-11.136, 0.379, 14.917], [-16.295, 5.625, 17.109], [-13.646, 2.816, 17.175], [-13.724, 0.045, 17.298], [-16.544, 2.885, 17.328], [-16.61, 0.1, 17.153], [-16.683, -2.748, 17.338], [-19.36, 2.898, 17.154], [-19.427, 0.055, 17.216], [-10.86, 2.955, 17.108], [-13.534, 5.679, 17.29], [-9.505, 1.49, 19.127], [-12.173, 4.201, 19.099], [-12.264, 1.479, 19.105], [-15.022, 4.302, 19.126], [-15.122, 1.464, 19.151], [-15.228, -1.34, 19.143], [-17.837, 4.28, 19.16], [-17.972, 1.46, 19.136], [-18.068, -1.293, 19.12], [-20.759, 1.443, 19.16], [-16.356, 5.674, 21.028], [-13.647, 2.871, 21.028], [-13.769, 0.069, 21.028], [-16.478, 2.871, 21.028], [-16.6, 0.069, 21.028], [-16.722, -2.733, 21.028], [-19.308, 2.871, 21.028], [-19.43, 0.069, 21.028], [-10.817, 2.871, 21.028], [-13.525, 5.674, 21.028], [-9.463, 1.47, 22.99], [-12.171, 4.273, 22.99], [-12.293, 1.47, 22.99], [-15.001, 4.273, 22.99], [-15.123, 1.47, 22.99], [-15.245, -1.332, 22.99], [-17.832, 4.273, 22.99], [-17.954, 1.47, 22.99], [-18.076, -1.332, 22.99], [-20.784, 1.47, 22.99]]}, "run_times": ["search of a film's placings with PET-MAD (106 atoms): 125 s on 16 vCPUs (AMD EPYC).", "r²SCAN+rVV10 relaxation of a slab, 5 runs (40 to 106 atoms): 53 to 254 s each on 16 vCPUs (AMD EPYC).", "r²SCAN+rVV10 levels of a slab (106 atoms): 61 s on 16 vCPUs (AMD EPYC)."]}